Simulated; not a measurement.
{"formula": "TaCr2", "space_group": "Fd-3m", "property": "phonon spectrum", "method": {"name": "harmonic phonons by finite displacements in r²SCAN", "program": "The DFT code for the forces and phonopy 4.13 for the interpolation, with our own scripts for the force constants and sums", "known_error": "In our tests on crystals that r²SCAN makes metals without moments, the entropy at 298 K was typically 2% from the measured one and at worst 13% too low (13 crystals), the highest optical frequency at Γ, without any longitudinal shift, typically 4% and at worst 14% (14), and the zone's boundary wasn't tested."}, "notes": ["The force constants are from frozen waves at 6 distinct wavevectors, on a superlattice that is at least 13 Å across.", "The electrons are smeared by 0.15 eV, which weakens any anomaly that comes from the Fermi surface.", "The sums over the modes are given whether or not the crystal survives to each temperature, and leave out anharmonicity, thermal expansion and the electrons' part.", "The k-points can move a metal's low modes far: in our tests a denser mesh raised one by half in one metal, and made a large imaginary one real in another.", "An instability that the Fermi surface causes between the calculated wavevectors could be missed, as could a weak one to a uniform strain.", "The Debye temperature is that of a Debye spectrum with the same mean frequency, and can lie far from the usual one, which rests on the sound waves.", "The dispersion's lines are in the reciprocal axes of the conventional cell, and run from Γ up to the wave that doubles the primitive cell. A point with * is interpolated, which is least sure for the lowest branches, and can make a real mode imaginary.", "The values leave out spin–orbit coupling.", "The remaining notes are on the crystal's structure and ground state.", "r²SCAN puts the magnetic metals Cr, Fe and Co too low in energy beside many of their compounds, so one that has been made can seem unstable, most of all where that element is among its competing phases."], "values": {"has_imaginary_modes": false, "highest_frequency_cm-1": 416, "optical_frequencies_at_gamma_cm-1": [155, 155, 155, 181, 181, 181, 257, 257, 257, 317, 317, 317, 320, 320, 416], "frequencies_at_zone_boundary_cm-1": {"L": [85, 85, 134, 135, 135, 150, 176, 176, 230, 230, 237, 249, 249, 254, 265, 306, 306, 361], "X": [108, 108, 127, 127, 135, 135, 177, 177, 229, 229, 238, 238, 262, 262, 266, 266, 314, 314]}, "dispersion_cm-1": {"(ζ, 0, 0)": {"ζ = 0": [0, 0, 0, 155, 155, 155, 181, 181, 181, 257, 257, 257, 317, 317, 317, 320, 320, 416], "ζ = 1/4*": [36, 36, 65, 150, 150, 155, 183, 183, 184, 254, 257, 257, 311, 311, 313, 314, 316, 406], "ζ = 1/2": [69, 69, 107, 140, 140, 153, 184, 184, 201, 244, 251, 251, 293, 293, 295, 296, 313, 378], "ζ = 3/4*": [95, 95, 124, 131, 131, 145, 181, 181, 232, 233, 237, 237, 264, 274, 274, 280, 309, 341], "ζ = 1": [108, 108, 127, 127, 135, 135, 177, 177, 229, 229, 238, 238, 262, 262, 266, 266, 314, 314]}, "(ζ, ζ, 0)": {"ζ = 0": [0, 0, 0, 155, 155, 155, 181, 181, 181, 257, 257, 257, 317, 317, 317, 320, 320, 416], "ζ = 1/4*": [46, 50, 89, 148, 149, 153, 179, 183, 191, 248, 256, 257, 295, 307, 307, 312, 316, 397], "ζ = 1/2": [78, 90, 115, 133, 148, 154, 175, 176, 233, 235, 245, 250, 254, 281, 283, 297, 299, 356], "ζ = 3/4*": [98, 113, 118, 126, 136, 148, 164, 178, 233, 238, 243, 251, 254, 269, 273, 277, 292, 328], "ζ = 1": [108, 108, 127, 127, 135, 135, 177, 177, 229, 229, 238, 238, 262, 262, 266, 266, 314, 314]}, "(ζ, ζ, ζ)": {"ζ = 0": [0, 0, 0, 155, 155, 155, 181, 181, 181, 257, 257, 257, 317, 317, 317, 320, 320, 416], "ζ = 1/8*": [30, 30, 59, 152, 153, 153, 181, 181, 186, 255, 255, 259, 310, 310, 315, 318, 318, 409], "ζ = 1/4*": [56, 56, 105, 148, 149, 149, 179, 179, 198, 246, 246, 260, 288, 288, 305, 314, 314, 389], "ζ = 3/8*": [76, 76, 128, 142, 142, 148, 177, 177, 219, 235, 235, 257, 262, 262, 284, 308, 308, 369], "ζ = 1/2": [85, 85, 134, 135, 135, 150, 176, 176, 230, 230, 237, 249, 249, 254, 265, 306, 306, 361]}}, "density_of_states": {"bin_width_cm-1": 25, "percent_of_modes": [0, 1, 2, 6, 7, 14, 7, 8, 1, 17, 14, 10, 8, 2, 2, 1, 0]}, "mean_frequency_cm-1": 211, "mean_frequency_by_element_cm-1": {"Ta": 131, "Cr": 251}, "debye_temperature_of_the_mean_frequency_K": 404, "widest_gap_cm-1": 9, "branch_groups": [{"branches": 6, "range_cm-1": [0, 155], "kinetic_energy_percent": {"Ta": 88, "Cr": 12}}, {"branches": 12, "range_cm-1": [164, 416], "kinetic_energy_percent": {"Cr": 94}}], "zero_point_energy_meV_per_atom": 39.2, "vibrational_free_energy_meV_per_atom": {"50 K": 39, "100 K": 37, "200 K": 23, "298 K": -2, "600 K": -117, "1000 K": -330}, "vibrational_entropy_J_per_K_mol_atoms": {"50 K": 1.8, "100 K": 7.5, "200 K": 19.2, "298 K": 27.8, "600 K": 44.4, "1000 K": 57.0}, "isochoric_heat_capacity_J_per_K_mol_atoms": {"50 K": 4.4, "100 K": 12.7, "200 K": 20.4, "298 K": 22.7, "600 K": 24.4, "1000 K": 24.7}, "isochoric_specific_heat_at_298_K_J_per_g_K": 0.239, "mean_on_site_force_constant_N_per_m": {"Ta": 201, "Cr": 203}, "rms_displacement_along_one_axis_at_298_K_Å": {"Ta": 0.059, "Cr": 0.06}, "rms_displacement_along_one_axis_at_0_K_Å": {"Ta": 0.028, "Cr": 0.038}}, "measured": ["Measured on TaCr2 (phase not stated): heat capacity 17.34 cal/(mol K) (298 K).", "Measured on TaCr2 (phase not stated): heat capacity 17.34 cal/(mol K), or 24.184 J/(K·mol of atoms) (298 K).", "Measured: standard entropy 88.1 J/(mol K) (cubic, 298 K)."], "structure": {"origin_choice": 2, "cell": {"a": 6.893}, "sites": [["Ta", "8a", 0.125, 0.125, 0.125], ["Cr", "16d", 0.5, 0.5, 0.5]], "relaxed_in": "r²SCAN", "starting_structure": "a calculated one from the Materials Project"}, "ground_state": {"method": "r²SCAN", "program": "dft", "energy_above_hull_meV_per_atom": 60, "magnetic_order": "none"}, "notes_on_the_results": {"notes": ["The zone's boundary is listed only where a wave doubles the cell. The softest mode there has 96% of its kinetic energy on Ta, and moves the atoms mostly across the wavevector. Ta moves furthest."]}, "run_times": {"this_property": ["r²SCAN single point (6 atoms, 12×12×12 k-mesh): 11 s on 4 vCPUs (AMD EPYC).", "r²SCAN single point, 14 runs: from 23 s (6 atoms, 12×12×12 k-mesh) to 2.7 min (24 atoms, 432 k-points) on 16 vCPUs (AMD EPYC), summing to 23 min.", "phonopy, phonon spectrum and thermal properties from given force constants (6 atoms): 1 s on 4 vCPUs (Intel Xeon).", "phonopy, phonon density of states from given force constants (6 atoms): 1 s on 4 vCPUs (AMD EPYC).", "phonopy, phonon dispersion from given force constants (6 atoms): 1 s on 4 vCPUs (AMD EPYC).", "Together these used 6.0 vCPU-hours."]}}